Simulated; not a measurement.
{"formula": "YPd2Sn", "space_group": "Fm-3m", "property": "orbital make-up of the electronic states", "method": {"name": "r²SCAN, with Löwdin's projections of the states", "program": "our DFT code", "known_error": "In our tests on 61 crystals, our DFT code and VASP agreed within 0.05 eV on a centre and 1 point on a share nine times in ten, but another choice of orbitals often changes a share by 10 to 60% of itself, and typically moves a centre by 0.1 eV, or by 0.3 for an early metal's d and 0.7 for a metal's p."}, "notes": ["Our DFT code projects the states on free atoms' orbitals, made orthogonal by Löwdin's method, and our own script averages over energy, so counts and shares are approximate.", "A shell's centre is the mean energy of the middle 80% of its filled states, over all its element's atoms, and its marks are the means around their 10% and 90% points. Its count includes its share of the bonds, so a formally empty shell has one too.", "Energies are from the Fermi level, and states are counted down to −12 eV, or −17 for Y 4d, Sn 5s and Sn 5p. A shell may have gaps between its marks, so its centre is a mean and needn't be a level. Weight in a distant band can pull a mark far out, and the centre too.", "Densities of states are of both spins, and are converged to about 5%, except beside narrow peaks and in dips. Those at the Fermi level are averaged over about 0.1 eV, so beside a steep edge they take in its tail.", "The rest of the states lies in shells that aren't named, such as most elements' outer s, or in no orbital, as between the atoms. Most metals' empty p shells aren't projected on, so their neighbours' counts and shares take in part of that weight.", "The d shell of Y is wide enough to take in part of the neighbours' states, so its weight in the filled states and at the Fermi level can be too high.", "These states are calculated without spin–orbit coupling, which would split Sn 5p.", "The remaining notes are on the crystal's structure and ground state.", "A real form can lie above another if it is made at high pressure or temperature. DFT can also misrank two forms, as r²SCAN puts rutile above anatase, and hcp Co above bcc."], "caution": "The crystal's structure or ground state is in some doubt; see the notes after the results.", "structure": {"cell": {"a": 6.752}, "sites": [["Y", "4a", 0, 0, 0], ["Pd", "8c", 0.25, 0.25, 0.25], ["Sn", "4b", 0.5, 0.5, 0.5]], "relaxed_in": "r²SCAN", "starting_structure": "a measured one from the Crystallography Open Database"}, "values": {"filled_shells": {"Y 4d": {"electrons_per_atom": 2.0, "centre_eV": -2.88, "lower_mark_eV": -6.3, "upper_mark_eV": -0.4}, "Pd 4d": {"electrons_per_atom": 9.3, "centre_eV": -3.22, "lower_mark_eV": -4.4, "upper_mark_eV": -1.9}, "Sn 5s": {"electrons_per_atom": 1.3, "centre_eV": -7.9, "lower_mark_eV": -8.9, "upper_mark_eV": -2.5}, "Sn 5p": {"electrons_per_atom": 2.9, "centre_eV": -3.06, "lower_mark_eV": -5.1, "upper_mark_eV": -0.5}}, "states_at_the_fermi_level_per_eV_per_atom": 0.46, "mean_states_per_eV_per_atom_in_ranges_from_the_fermi_level": {"−1.5 to 0 eV": 0.55, "−0.3 to 0 eV": 0.46, "0 to 0.3 eV": 0.45, "0 to 1.5 eV": 0.31}, "shares_at_the_fermi_level_percent": {"Sn 5p": 31, "Pd 4d": 31, "Y 4d": 29, "Sn 5s": 2, "the rest": 8}, "states_at_the_fermi_level_per_eV_per_atom_of_its_element": {"Y 4d": 0.53, "Pd 4d": 0.28, "Sn 5s": 0.033, "Sn 5p": 0.56}}, "ground_state": {"method": "r²SCAN", "program": "our DFT code", "energy_above_hull_meV_per_atom": 27, "magnetic_order": "none"}, "notes_on_the_results": {"notes": ["Within 1.5 eV of the Fermi level the density of states, per eV and atom and averaged over about 0.1 eV, is highest (1.04) at −1.10 eV. It stays above half of that from −1.23 to −0.48 eV. Within 1.5 eV of the Fermi level it is lowest (0.15) at −1.40 eV.", "The remaining notes are on the crystal's structure and ground state.", "The crystal lies 27 meV per atom above another structure of this formula, one built by analogy with a form of YPt₂Sn, in space group P6_3/mmc."]}, "run_times": {"this_property": ["Our DFT code, r²SCAN single point with density of states (4 atoms, 9×9×9 k-mesh, 17×17×17 k-mesh for the density of states): 10 s on 4 vCPUs (AMD EPYC)."]}}